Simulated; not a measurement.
{"material": "amorphous Sc₂Si₂O₇ on Ge", "family": "amorphous insulators on silicon, germanium and other cubic channels", "design": {"channel": "Ge", "host": "Sc", "guest": "Si", "share": 0.5, "nitrogen": 0}, "what": "one cell of amorphous Sc₂Si₂O₇", "formula": "Sc20O70Si20", "method": "Quenched from the melt with the learned potential PET-MAD, which also gave the vibrations, and relaxed with its cell in r²SCAN (our DFT code). The gap with vibrations is from one snapshot, so its difference from the gap at rest is noisy. A gap is at Γ. It passes over one filled level for every 20 anions, and up to as many empty ones that are spread over fewer than ten atoms. The optical permittivity is from r²SCAN in VASP.", "check_against_measurements": {"summary": "This method failed its check, against internal photoemission from one group on 12 channels and photoemission from seven groups on silicon. Between channels, a change in the insulator's conduction edge over the channel's valence edge was 0.68 eV off (root mean square), where 0.5 was allowed and predicting no change gives 0.70. A change of insulator was 0.69 eV off for electrons, against 0.64, and 0.87 for holes, against 0.92. Without silica, both were about twice as far off as predicting no change. Against internal photoemission, the conduction edges of insulators other than silica lay 0.5 eV too low on silicon, on average, and 0.5 eV too high on germanium. Barriers for holes were 0.7 eV too high on average, and Al₂O₃'s and HfO₂'s on silicon 0.9 to 2.3 eV too high. Nine of the alloy channels weren't compared, SiGe among them. The channel's gap, which the barrier for electrons subtracts, is unchecked, as are the density, the permittivity and the bonds.", "properties": {}}, "caveats": ["By our own rule, a cell is partly crystallised if its cations' strongest Bragg peak is over half a perfect crystal's. Glassy ones have 0.15 to 0.4 of it, and some lie between.", "The hybrid's gaps of these glasses can miss those of real films by about 2 eV either way. Silica's is 9.9 eV against a measured 8.9 (Afanas'ev and Stesmans, 2000)."], "quench_ps": 13.8, "partly_crystallised": false, "density_g_cm3": 2.739, "optical_permittivity_zz": 2.879, "gap_ev": {"r2scan": 4.924, "hse06": 6.26, "dielectric_dependent_pbe0": 7.798, "dielectric_dependent_pbe0_with_vibrations": 7.525}, "cations": {"Sc": {"anions_around": 5.35, "median_bond_angstrom": 2.092}, "Si": {"anions_around": 4.05, "median_bond_angstrom": 1.627}}, "largest_force_left_ev_angstrom": 0.043, "structure_from_learned_potential": {"lattice_angstrom": [[11.648, 0.0, 0.0], [0.0, 11.648, 0.0], [0.0, 0.0, 11.648]], "sites_fractional": [["O", 0.0042, 0.0499, 0.2692], ["O", 0.395, 0.3351, 0.0141], ["O", 0.3705, 0.777, 0.0858], ["O", 0.2107, 0.8101, 0.9183], ["O", 0.4798, 0.3492, 0.3891], ["Sc", 0.0596, 0.8843, 0.908], ["O", 0.1808, 0.3668, 0.0711], ["O", 0.6913, 0.5568, 0.3241], ["O", 0.5872, 0.3474, 0.1855], ["Si", 0.02, 0.4086, 0.3393], ["O", 0.6352, 0.822, 0.96], ["Sc", 0.5865, 0.4212, 0.0309], ["O", 0.6869, 0.0113, 0.1551], ["O", 0.2582, 0.9229, 0.477], ["Sc", 0.556, 0.299, 0.7317], ["O", 0.2982, 0.3799, 0.5007], ["Sc", 0.3799, 0.0466, 0.4869], ["Si", 0.729, 0.4886, 0.8271], ["Sc", 0.6671, 0.7429, 0.8056], ["Si", 0.846, 0.9268, 0.7339], ["Sc", 0.513, 0.5917, 0.6291], ["O", 0.8204, 0.4956, 0.5109], ["O", 0.0033, 0.2478, 0.9038], ["Sc", 0.0295, 0.145, 0.7235], ["O", 0.8897, 0.4443, 0.306], ["O", 0.5903, 0.4429, 0.8286], ["O", 0.0361, 0.2748, 0.2935], ["O", 0.0449, 0.4002, 0.4753], ["O", 0.9524, 0.979, 0.6655], ["O", 0.0659, 0.3041, 0.6656], ["O", 0.0927, 0.1302, 0.0814], ["Sc", 0.6387, 0.8808, 0.564], ["O", 0.3034, 0.1941, 0.1717], ["O", 0.705, 0.3416, 0.389], ["O", 0.4709, 0.5924, 0.4644], ["O", 0.9656, 0.5486, 0.0255], ["Si", 0.8956, 0.6495, 0.9661], ["Si", 0.4268, 0.3261, 0.5211], ["Si", 0.9523, 0.1664, 0.3228], ["O", 0.3642, 0.5891, 0.6973], ["Si", 0.0521, 0.6755, 0.7457], ["O", 0.2133, 0.6546, 0.1052], ["O", 0.7245, 0.9993, 0.7039], ["O", 0.062, 0.8746, 0.4177], ["O", 0.4253, 0.241, 0.8089], ["Si", 0.1056, 0.1671, 0.9488], ["O", 0.1068, 0.495, 0.2775], ["Sc", 0.5845, 0.9811, 0.3139], ["Si", 0.3023, 0.3266, 0.1253], ["O", 0.5046, 0.4062, 0.6046], ["O", 0.1424, 0.0981, 0.5998], ["O", 0.7584, 0.2089, 0.0436], ["O", 0.9194, 0.1679, 0.4561], ["Si", 0.1856, 0.8945, 0.3589], ["Sc", 0.0998, 0.9268, 0.5754], ["O", 0.865, 0.9209, 0.8715], ["Si", 0.2923, 0.1062, 0.2775], ["Si", 0.7743, 0.4647, 0.3809], ["Sc", 0.5801, 0.6758, 0.3597], ["O", 0.0577, 0.9041, 0.0765], ["O", 0.8629, 0.1734, 0.7432], ["O", 0.0897, 0.0507, 0.8667], ["Si", 0.7324, 0.1415, 0.7166], ["Si", 0.2773, 0.7195, 0.9902], ["O", 0.8531, 0.7509, 0.0495], ["Si", 0.3332, 0.3004, 0.8883], ["O", 0.4019, 0.6366, 0.26], ["O", 0.886, 0.035, 0.0878], ["O", 0.1516, 0.5851, 0.7799], ["Si", 0.2854, 0.5508, 0.8002], ["Sc", 0.1578, 0.2599, 0.5208], ["O", 0.5813, 0.8094, 0.2444], ["O", 0.6768, 0.1983, 0.604], ["Sc", 0.3604, 0.4929, 0.3644], ["O", 0.6038, 0.1644, 0.3347], ["O", 0.7477, 0.4189, 0.9564], ["O", 0.2324, 0.2097, 0.9146], ["Sc", 0.7779, 0.8967, 0.0266], ["Sc", 0.8001, 0.6495, 0.5898], ["Si", 0.7783, 0.116, 0.1393], ["Sc", 0.1047, 0.5079, 0.1101], ["Sc", 0.8285, 0.2746, 0.9024], ["Sc", 0.5516, 0.7404, 0.0884], ["O", 0.2322, 0.7794, 0.2934], ["O", 0.9644, 0.6041, 0.6616], ["O", 0.9862, 0.7104, 0.8696], ["O", 0.2844, 0.4158, 0.8288], ["Sc", 0.9522, 0.4251, 0.6292], ["O", 0.6695, 0.1991, 0.8249], ["O", 0.2093, 0.9928, 0.2584], ["Si", 0.0218, 0.0228, 0.1335], ["O", 0.7128, 0.9887, 0.437], ["O", 0.5058, 0.933, 0.4802], ["O", 0.4146, 0.0463, 0.311], ["O", 0.0921, 0.7988, 0.6994], ["Sc", 0.7429, 0.1539, 0.4466], ["O", 0.7987, 0.8018, 0.6897], ["O", 0.6884, 0.5855, 0.707], ["O", 0.784, 0.6152, 0.8842], ["O", 0.6849, 0.7298, 0.4902], ["Si", 0.5904, 0.3008, 0.3124], ["O", 0.8262, 0.4111, 0.7574], ["O", 0.3315, 0.6165, 0.9177], ["Si", 0.3064, 0.713, 0.2014], ["O", 0.2539, 0.1648, 0.3981], ["O", 0.8241, 0.1734, 0.2604], ["O", 0.571, 0.5827, 0.058], ["O", 0.5573, 0.7707, 0.688], ["O", 0.4306, 0.196, 0.5644], ["O", 0.338, 0.4164, 0.2212]]}, "structure_after_r2scan": {"lattice_angstrom": [[11.885, -0.307, 0.289], [-0.307, 11.458, -0.012], [0.289, -0.012, 11.503]], "sites_fractional": [["O", 0.0066, 0.0466, 0.2769], ["O", 0.3903, 0.3395, 0.0107], ["O", 0.3542, 0.7889, 0.0856], ["O", 0.2106, 0.8288, 0.9107], ["O", 0.4878, 0.3503, 0.3875], ["Sc", 0.0579, 0.8867, 0.9073], ["O", 0.1817, 0.3625, 0.076], ["O", 0.7312, 0.5605, 0.315], ["O", 0.5947, 0.3336, 0.1826], ["Si", 0.0345, 0.4112, 0.337], ["O", 0.6272, 0.8074, 0.9716], ["Sc", 0.5792, 0.4136, 0.0313], ["O", 0.6853, 0.0132, 0.1612], ["O", 0.2519, 0.9189, 0.4751], ["Sc", 0.5588, 0.2986, 0.7292], ["O", 0.3082, 0.382, 0.5034], ["Sc", 0.3794, 0.0453, 0.4847], ["Si", 0.7267, 0.4868, 0.8281], ["Sc", 0.6625, 0.7365, 0.8124], ["Si", 0.8401, 0.9268, 0.7425], ["Sc", 0.5212, 0.5986, 0.6154], ["O", 0.8322, 0.4948, 0.5082], ["O", 0.0058, 0.2589, 0.9006], ["Sc", 0.0229, 0.1524, 0.7232], ["O", 0.9049, 0.4245, 0.3047], ["O", 0.5894, 0.4398, 0.8354], ["O", 0.0549, 0.2709, 0.3077], ["O", 0.0612, 0.4187, 0.472], ["O", 0.9483, 0.9822, 0.6713], ["O", 0.0619, 0.311, 0.6578], ["O", 0.0794, 0.1364, 0.0814], ["Sc", 0.6337, 0.8832, 0.568], ["O", 0.3004, 0.1823, 0.1613], ["O", 0.708, 0.3424, 0.3877], ["O", 0.4932, 0.5941, 0.4429], ["O", 0.9533, 0.5366, 0.0196], ["Si", 0.8891, 0.6435, 0.9702], ["Si", 0.4317, 0.3287, 0.5219], ["Si", 0.958, 0.1646, 0.3305], ["O", 0.3665, 0.5917, 0.6776], ["Si", 0.0546, 0.6793, 0.7484], ["O", 0.1984, 0.6564, 0.086], ["O", 0.7226, 0.996, 0.712], ["O", 0.0545, 0.8747, 0.4259], ["O", 0.4173, 0.2526, 0.8], ["Si", 0.0985, 0.1752, 0.9472], ["O", 0.1099, 0.5031, 0.2596], ["Sc", 0.5809, 0.9778, 0.3153], ["Si", 0.2978, 0.3201, 0.1258], ["O", 0.5115, 0.4107, 0.6036], ["O", 0.1386, 0.1074, 0.5968], ["O", 0.7835, 0.2025, 0.0461], ["O", 0.915, 0.1703, 0.4643], ["Si", 0.1772, 0.8878, 0.3608], ["Sc", 0.0962, 0.934, 0.5797], ["O", 0.8526, 0.917, 0.881], ["Si", 0.2966, 0.099, 0.2741], ["Si", 0.7925, 0.4606, 0.3773], ["Sc", 0.6212, 0.6744, 0.3532], ["O", 0.0598, 0.9025, 0.0784], ["O", 0.8575, 0.1763, 0.7502], ["O", 0.0782, 0.057, 0.865], ["Si", 0.7289, 0.1413, 0.7254], ["Si", 0.2726, 0.7375, 0.9795], ["O", 0.8481, 0.742, 0.0592], ["Si", 0.3287, 0.3115, 0.8845], ["O", 0.3757, 0.635, 0.2428], ["O", 0.8849, 0.0164, 0.1032], ["O", 0.1562, 0.5958, 0.7763], ["Si", 0.2882, 0.5652, 0.79], ["Sc", 0.1614, 0.2665, 0.5117], ["O", 0.588, 0.803, 0.2422], ["O", 0.6788, 0.1935, 0.6098], ["Sc", 0.3724, 0.4956, 0.3587], ["O", 0.6046, 0.1597, 0.3434], ["O", 0.741, 0.4172, 0.9584], ["O", 0.226, 0.2161, 0.9076], ["Sc", 0.7659, 0.8823, 0.0409], ["Sc", 0.8057, 0.6502, 0.5927], ["Si", 0.7888, 0.1105, 0.1455], ["Sc", 0.0949, 0.5004, 0.092], ["Sc", 0.8325, 0.2829, 0.9031], ["Sc", 0.5249, 0.7287, 0.0993], ["O", 0.207, 0.7669, 0.2935], ["O", 0.969, 0.609, 0.6627], ["O", 0.9867, 0.7085, 0.8754], ["O", 0.2838, 0.4314, 0.8342], ["Sc", 0.9557, 0.4301, 0.6239], ["O", 0.6618, 0.201, 0.8318], ["O", 0.2085, 0.9855, 0.2585], ["Si", 0.019, 0.0184, 0.1383], ["O", 0.7112, 0.9841, 0.4339], ["O", 0.5034, 0.9344, 0.4861], ["O", 0.4145, 0.0391, 0.3039], ["O", 0.0925, 0.8097, 0.7077], ["Sc", 0.7425, 0.1533, 0.447], ["O", 0.7972, 0.7989, 0.6955], ["O", 0.6875, 0.5828, 0.7066], ["O", 0.7818, 0.6157, 0.884], ["O", 0.6898, 0.7271, 0.4993], ["Si", 0.5959, 0.2968, 0.3138], ["O", 0.8236, 0.4141, 0.7541], ["O", 0.3372, 0.6447, 0.8996], ["Si", 0.2807, 0.7089, 0.1934], ["O", 0.2641, 0.1627, 0.3964], ["O", 0.8354, 0.1718, 0.2657], ["O", 0.5611, 0.573, 0.0745], ["O", 0.5588, 0.7672, 0.6941], ["O", 0.4334, 0.1963, 0.5637], ["O", 0.3373, 0.3989, 0.2304]]}, "run_times": ["r²SCAN and HSE06 on the channel's crystal in our DFT code (8 atoms): 44 s on 16 vCPUs (Intel Xeon).", "melt, quench and vibrations of the glass with PET-MAD, 6 runs (110 atoms): 1,724 to 2,504 s each on 4 vCPUs (AMD EPYC).", "r²SCAN relaxation of the glass in our DFT code, 6 runs (110 atoms): 144 to 370 s each on 16 vCPUs (AMD EPYC, Intel Xeon).", "levels of the glass in our DFT code, once with HSE06 and twice with dielectric-dependent PBE0, 6 runs (110 atoms): 204 to 1,012 s each on 16 vCPUs (AMD EPYC).", "melt and quench of the insulator on the channel with PET-MAD, 10 runs (236 atoms): 1,069 to 1,780 s each on 16 vCPUs (AMD EPYC).", "r²SCAN relaxation of the stack in our DFT code, 10 runs (236 atoms): 254 to 833 s each on 16 vCPUs (AMD EPYC, Intel Xeon)."]}